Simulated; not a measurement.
{"formula": "BaPd2In", "space_group": "R-3m", "property": "electric field gradients and quadrupole couplings", "method": {"name": "r²SCAN", "program": "our DFT code", "known_error": "In our tests on 74 crystals, 83 quadrupole couplings of various elements lay typically 10% from the measured ones, and within 25% four times in five, though small ones can be far off."}, "notes": ["The gradients are for atoms at rest. Vzz is the tensor's principal value of largest size. A coupling is the size of eQVzz/h, for the isotope's tabulated quadrupole moment Q (Stone, IAEA, INDC(NDS)-0833, 2021).", "Spin–orbit coupling is left out, which can move the gradients at and beside In. In our tests it moved some heavy elements' by next to nothing, and Bi's in Bi₂Se₃ by over half.", "The gradient at Pd is what is left of large parts that cancel. In our repeats of gradients over 0.3 × 10²¹ V/m² that passed our other checks, our DFT code's and VASP's sizes differed by over a quarter at 3 of 36 sites of Pd and 12 of 55 of Pt."], "caution": "Some of these results are doubtful; see the notes after them.", "values": {"sites": {"Ba": {"Vzz_1e21_V_per_m2": -13.6, "asymmetry": 0.0, "isotope": "137Ba", "quadrupole_coupling_size_MHz": 77.6, "highest_NQR_line_MHz": 38.8}, "Pd": {"Vzz_1e21_V_per_m2": 8.91, "asymmetry": 0.0, "isotope": "105Pd", "quadrupole_coupling_size_MHz": 142, "highest_NQR_line_MHz": 42.7}, "In": {"Vzz_1e21_V_per_m2": 20.0, "asymmetry": 0.0, "Vzz_axis": "along c", "isotope": "115In", "quadrupole_coupling_size_MHz": 372, "highest_NQR_line_MHz": 62.1}}}, "structure": {"cell": {"a": 4.66, "c": 16.583}, "sites": [["Ba", "3a", 0, 0, 0], ["Pd", "6c", 0, 0, 0.1946], ["In", "3b", 0, 0, 0.5]], "relaxed_in": "r²SCAN", "starting_structure": "a calculated one from the Alexandria database"}, "ground_state": {"method": "r²SCAN", "program": "our DFT code", "energy_above_hull_meV_per_atom": 10, "magnetic_order": "none"}, "notes_on_the_results": {"notes": ["By Löwdin's projections, In's p orbital along the axis of Vzz holds 0.63 electrons, and the two across it 0.77 each on average. These counts move charge from anions to cations, so they compare only between sites with like neighbours, and to about 0.03 electron. In our tests an imbalance of under 0.2 electron followed the gradient poorly.", "At Ba and Pd, a coarser mesh of k-points may change the gradient by up to a quarter, or by 0.04 × 10²¹ V/m² where it is small.", "The remaining notes are on the crystal's structure and ground state.", "The crystal lies 10 meV per atom above another structure of this formula, one from OQMD in space group Pmmn."]}, "run_times": {"this_property": ["Our DFT code, r²SCAN single point with electric field gradients, 2 runs (4 atoms): 11 s (4,500 k-points) and 26 s (12,348 k-points) on 16 vCPUs (AMD EPYC).", "Our DFT code, r²SCAN single point (4 atoms, 1,960 k-points): 23 s on 4 vCPUs (AMD EPYC).", "Together these used 11 vCPU-minutes."]}}